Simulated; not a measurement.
{"material": "Ti₃Ir on InAlAs₂(110)", "family": "metallic compounds on III–V and II–VI semiconductors", "design": {"semiconductor": "InAlAs2", "face": "(110)", "contact": "Ti3Ir"}, "name": "Ti₃Ir on InAlAs₂(110)", "semiconductor": "InAlAs2", "semiconductor_face": "(110)", "contact": "Ti3Ir", "contact_structure": "relaxed from COD 1537950", "contact_space_group": "Pm-3n", "spin": "none, so any magnetic order is left out", "terminating_element": null, "segregated_element": null, "method": "Periodic cells of alternating semiconductor and contact, each with two interfaces and its own orientation of the contact, which takes the strain. The learned potential PET-MAD chose each cell's endings and arrangement. Our DFT code then relaxed all but the semiconductor's middle in r²SCAN (PAW, 480 eV). A barrier joins r²SCAN's Fermi level to the bulk's HSE06 band edges through the electrostatic potential in that middle, with spin–orbit coupling in the valence edge. It and the interface energy are means of the cell's two interfaces. The interface energy is against the bulk semiconductor and the strained contact, whose strain energy is the learned potential's, at the chemical potentials given, which are in the middle of any range that is left free, and against the pure element for any added atoms. That with no reservoir has each cell at the potentials that favour it least, of those that the two crystals allow with the difference between the two mixed elements held as given. A relaxation has settled once its forces are under 0.12 eV/Å and the next step promises under 0.03 eV, or once they are under 0.35 eV/Å and two steps have gained under 0.03 eV.", "check_against_measurements": {"summary": "This method failed its comparison with measurements on such contacts. Against 47 published barriers of cleanly laid contacts on III–V crystals, nearly all pure metals and two on an antimony-covered face, it was 0.30 eV off (root mean square), and 0.19 eV too low on average. The difference between two contacts on one crystal was 0.22 eV off, which is worse than the 0.17 eV of predicting none, though the difference between two semiconductors under one metal did beat that. These compounds, the ordered alloys and interface energies are unchecked. So these values are this method's, and aren't known to be a real contact's.", "properties": {}}, "notes": ["arsenic's chemical potential is against its layers as r²SCAN relaxed them, which lie much further apart than in grey arsenic", "every interface is clean and at 0 K; the search lets the outer 3 to 4 Å of each crystal mix, which for a reactive metal can take up most or all of the contact, as that may be only 11 Å thick", "the search is short and can miss the lowest arrangement, and the barriers have no image lowering or band bending", "the k-mesh is shifted to leave out the zone's centre, so states at a band's very edge aren't sampled; a negative barrier means that the Fermi level lies in the band, and its size is rough", "VASP supplied the band edges' small steps from the k-mesh to the true extrema, and the spin–orbit shift", "the two mixed elements' chemical potentials differ as the energies of formation of InAs and AlAs do, or as nearly as the contact allows", "InAlAs₂ is an ordered crystal, which stands for the alloy with equal parts"], "caution": "Some of these results are doubtful; see the notes after them.", "electron_barrier_eV": 0.35, "hole_barrier_eV": 1.01, "hse06_band_gap_eV": 1.36, "interface_energy_J_per_m2": 0.09, "interface_energy_with_no_reservoir_J_per_m2": 0.29, "values_are": "means over the cells", "cells_without_a_result": 0, "barrier_standard_error_eV": 0.14, "barrier_standard_error_is": "from the difference between a cell's two interfaces", "chemical_potentials_against_the_elements_eV": {"In": -0.37, "Al": -0.85, "As": -0.37, "Ti": -0.41, "Ir": -1.24}, "cells": [{"contact_face": "(110)", "contact_strains_percent": [2.3, 1.9], "area_angstrom2": 73.6, "formula": "Al16As36In16Ir17Ti50", "electron_barrier_eV": 0.35, "hole_barrier_eV": 1.01, "interface_energy_J_per_m2": 0.09, "rough_electron_barriers_at_the_semiconductors_upper_and_lower_faces_from_the_field_in_its_middle_eV": [0.21, 0.49], "depth_of_the_deepest_atom_whose_bonding_differs_from_the_bulks_angstrom": 4.3, "k_mesh": [4, 4, 1], "largest_force_eV_per_angstrom": 0.099, "relaxation_settled": true, "thickest_mixed_layer_angstrom": 1.7, "contact_atoms": 67, "contact_atoms_over_3.6_angstrom_from_the_semiconductors": 41, "structure_from_the_learned_potential": {"lattice_angstrom": [[4.156, 5.901, 0.0], [-8.311, 5.901, 0.0], [0.059, 0.822, 37.051]], "species": ["Ti", "Ti", "Ti", "Ti", "Ir", "Ir", "Ir", "Ir", "Ti", "Ti", "Ti", "Ti", "Ti", "Ti", "Ti", "Ti", "As", "As", "As", "Al", "As", "As", "Ir", "As", "Ti", "In", "In", "In", "Al", "Al", "Al", "As", "As", "As", "As", "As", "As", "In", "In", "In", "Al", "As", "Al", "As", "Al", "As", "As", "As", "As", "In", "In", "In", "Al", "As", "Al", "As", "Al", "As", "As", "As", "As", "In", "In", "In", "Al", "As", "Al", "As", "Al", "As", "As", "As", "As", "In", "In", "In", "Al", "Al", "As", "Al", "As", "As", "As", "As", "In", "Ti", "As", "Ti", "Ti", "Ti", "Ti", "Ir", "Ir", "Ir", "Ir", "Ti", "Ti", "Ti", "Ti", "Ti", "Ti", "Ti", "Ti", "Ti", "Ti", "Ti", "Ti", "Ir", "Ir", "Ir", "Ir", "Ti", "Ti", "Ti", "Ti", "Ti", "Ti", "Ti", "Ti", "Ti", "Ti", "Ti", "Ti", "Ir", "Ir", "Ir", "Ir", "Ti", "Ti", "Ti", "Ti", "Ti", "Ti", "Ti", "Ti"], "cartesian_positions_angstrom": [[-0.543, 2.102, -14.569], [0.338, 7.893, -14.552], [-3.724, 10.843, -14.472], [-4.773, 5.004, -14.444], [-2.226, 4.238, -13.799], [-6.319, 7.158, -13.735], [-2.141, 8.687, -13.698], [1.987, 5.68, -13.585], [-4.724, 9.366, -12.592], [0.45, 3.563, -12.533], [-0.712, 6.433, -12.551], [-3.758, 6.484, -12.45], [-2.212, 2.03, -12.207], [-0.041, 0.642, -11.986], [-4.347, 3.481, -11.918], [-6.36, 5.038, -11.711], [-1.984, 4.509, -11.372], [-6.128, 7.671, -11.325], [-2.608, 8.411, -11.252], [1.85, 5.466, -11.076], [0.279, 7.372, -10.232], [-4.434, 5.443, -10.038], [-0.119, 4.848, -9.801], [-4.146, 10.951, -9.692], [-2.126, 6.518, -9.593], [-1.087, 2.303, -9.486], [1.988, 3.369, -9.083], [-1.889, 9.512, -8.576], [0.013, 5.635, -7.462], [-4.358, 5.757, -7.382], [-4.195, 11.889, -7.247], [-6.25, 7.329, -7.316], [2.018, 7.232, -7.239], [-2.181, 7.04, -7.165], [-4.156, 4.554, -5.194], [-4.156, 10.455, -5.194], [0.0, 4.554, -5.194], [-2.078, 8.852, -5.194], [2.078, 2.951, -5.194], [-2.078, 2.951, -5.194], [-4.156, 5.901, -3.117], [-2.078, 7.249, -3.117], [4.156, 5.901, -3.117], [-6.233, 7.249, -3.117], [0.0, 5.901, -3.117], [2.078, 7.249, -3.117], [-4.156, 4.554, -1.039], [-4.156, 10.455, -1.039], [0.0, 4.554, -1.039], [-2.078, 8.852, -1.039], [2.078, 2.951, -1.039], [-2.078, 2.951, -1.039], [-4.156, 5.901, 1.039], [-2.078, 7.249, 1.039], [4.156, 5.901, 1.039], [-6.233, 7.249, 1.039], [0.0, 5.901, 1.039], [2.078, 7.249, 1.039], [-4.156, 4.554, 3.117], [-4.156, 10.455, 3.117], [0.0, 4.554, 3.117], [-2.078, 8.852, 3.117], [-6.233, 8.852, 3.117], [-2.078, 2.951, 3.117], [-4.156, 5.901, 5.194], [-2.078, 7.249, 5.194], [4.156, 5.901, 5.194], [-6.233, 7.249, 5.194], [0.0, 5.901, 5.194], [2.078, 7.249, 5.194], [-4.09, 10.378, 7.178], [-0.008, 4.547, 7.22], [-4.198, 4.566, 7.343], [-2.118, 3.013, 7.215], [-6.222, 8.857, 7.279], [-2.029, 8.739, 7.381], [-4.124, 11.934, 9.041], [-0.052, 5.963, 9.218], [2.056, 7.234, 9.271], [-4.182, 5.834, 9.479], [-6.214, 7.366, 9.541], [-2.142, 7.239, 9.7], [0.295, 4.062, 10.727], [-4.247, 10.245, 10.777], [-1.968, 2.676, 11.514], [-6.389, 5.838, 11.578], [-4.32, 4.3, 11.679], [-5.95, 8.795, 11.942], [1.809, 5.704, 11.983], [-2.764, 8.533, 12.028], [-1.297, 5.944, 12.046], [-4.173, 6.559, 12.984], [-0.118, 7.931, 13.064], [-4.183, 10.953, 13.164], [-0.02, 3.693, 13.178], [-2.622, 4.41, 13.92], [-6.795, 7.319, 13.957], [-1.655, 10.155, 13.974], [2.564, 7.247, 14.01], [-4.218, 8.735, 14.683], [2.035, 4.314, 14.723], [-2.116, 7.271, 14.721], [0.001, 5.804, 14.739], [-3.667, 11.694, 15.662], [0.452, 8.743, 15.623], [-4.674, 5.844, 15.594], [-0.565, 2.876, 15.652], [-6.261, 8.021, 16.502], [-2.121, 5.068, 16.481], [-2.111, 9.49, 16.49], [2.042, 6.536, 16.52], [-4.703, 10.24, 17.405], [-0.54, 7.29, 17.388], [-3.681, 7.275, 17.365], [0.47, 4.31, 17.422], [-4.196, 4.327, 18.212], [-0.041, 1.376, 18.267], [-6.258, 5.808, 18.242], [-2.132, 2.845, 18.254], [-5.749, 8.754, 19.082], [-1.608, 5.802, 19.067], [-2.631, 8.751, 19.078], [1.536, 5.818, 19.111], [-4.186, 10.963, 19.986], [-0.047, 8.008, 19.974], [-4.196, 6.544, 19.966], [-0.03, 3.595, 19.969], [-6.758, 7.292, 20.849], [-2.633, 4.366, 20.831], [-1.632, 10.213, 20.843], [2.532, 7.226, 20.908], [-2.152, 7.268, 21.769], [2.074, 4.341, 21.785], [-4.192, 8.748, 21.795], [-0.035, 5.814, 21.775]]}, "structure_relaxed_in_r2scan": {"lattice_angstrom": [[4.156, 5.901, 0.0], [-8.311, 5.901, 0.0], [0.049, 0.835, 36.955]], "species": ["Ti", "Ti", "Ti", "Ti", "Ir", "Ir", "Ir", "Ir", "Ti", "Ti", "Ti", "Ti", "Ti", "Ti", "Ti", "Ti", "As", "As", "As", "Al", "As", "As", "Ir", "As", "Ti", "In", "In", "In", "Al", "Al", "Al", "As", "As", "As", "As", "As", "As", "In", "In", "In", "Al", "As", "Al", "As", "Al", "As", "As", "As", "As", "In", "In", "In", "Al", "As", "Al", "As", "Al", "As", "As", "As", "As", "In", "In", "In", "Al", "As", "Al", "As", "Al", "As", "As", "As", "As", "In", "In", "In", "Al", "Al", "As", "Al", "As", "As", "As", "As", "In", "Ti", "As", "Ti", "Ti", "Ti", "Ti", "Ir", "Ir", "Ir", "Ir", "Ti", "Ti", "Ti", "Ti", "Ti", "Ti", "Ti", "Ti", "Ti", "Ti", "Ti", "Ti", "Ir", "Ir", "Ir", "Ir", "Ti", "Ti", "Ti", "Ti", "Ti", "Ti", "Ti", "Ti", "Ti", "Ti", "Ti", "Ti", "Ir", "Ir", "Ir", "Ir", "Ti", "Ti", "Ti", "Ti", "Ti", "Ti", "Ti", "Ti"], "cartesian_positions_angstrom": [[-0.505, 2.083, -14.553], [0.31, 7.819, -14.566], [-3.742, 10.765, -14.503], [-4.727, 5.017, -14.491], [-2.232, 4.246, -13.762], [-6.289, 7.155, -13.708], [-2.152, 8.624, -13.715], [1.969, 5.652, -13.562], [-4.76, 9.323, -12.646], [0.438, 3.556, -12.558], [-0.747, 6.397, -12.576], [-3.734, 6.5, -12.555], [-2.247, 2.039, -12.266], [-0.04, 0.586, -12.039], [-4.377, 3.474, -11.922], [-6.36, 5.013, -11.774], [-1.975, 4.503, -11.328], [-6.219, 7.725, -11.284], [-2.701, 8.437, -11.268], [1.819, 5.458, -11.058], [0.231, 7.373, -10.289], [-4.416, 5.496, -10.135], [-0.134, 4.858, -9.76], [-4.134, 10.979, -9.669], [-2.166, 6.566, -9.621], [-1.102, 2.322, -9.526], [1.98, 3.426, -9.028], [-1.842, 9.538, -8.577], [-0.026, 5.673, -7.45], [-4.381, 5.709, -7.404], [-4.196, 11.909, -7.249], [-6.24, 7.331, -7.305], [2.011, 7.234, -7.246], [-2.222, 7.049, -7.177], [-4.156, 4.554, -5.194], [-4.156, 10.455, -5.194], [0.0, 4.554, -5.194], [-2.078, 8.852, -5.194], [2.078, 2.951, -5.194], [-2.078, 2.951, -5.194], [-4.156, 5.901, -3.117], [-2.078, 7.249, -3.117], [4.156, 5.901, -3.117], [-6.233, 7.249, -3.117], [0.0, 5.901, -3.117], [2.078, 7.249, -3.117], [-4.156, 4.554, -1.039], [-4.156, 10.455, -1.039], [0.0, 4.554, -1.039], [-2.078, 8.852, -1.039], [2.078, 2.951, -1.039], [-2.078, 2.951, -1.039], [-4.156, 5.901, 1.039], [-2.078, 7.249, 1.039], [4.156, 5.901, 1.039], [-6.233, 7.249, 1.039], [0.0, 5.901, 1.039], [2.078, 7.249, 1.039], [-4.156, 4.554, 3.117], [-4.156, 10.455, 3.117], [0.0, 4.554, 3.117], [-2.078, 8.852, 3.117], [-6.233, 8.852, 3.117], [-2.078, 2.951, 3.117], [-4.156, 5.901, 5.194], [-2.078, 7.249, 5.194], [4.156, 5.901, 5.194], [-6.233, 7.249, 5.194], [0.0, 5.901, 5.194], [2.078, 7.249, 5.194], [-4.1, 10.387, 7.174], [-0.002, 4.562, 7.22], [-4.203, 4.592, 7.355], [-2.12, 3.028, 7.23], [-6.228, 8.851, 7.303], [-2.031, 8.748, 7.399], [-4.131, 11.917, 9.077], [-0.036, 5.958, 9.251], [2.066, 7.253, 9.271], [-4.184, 5.839, 9.556], [-6.224, 7.371, 9.559], [-2.133, 7.246, 9.687], [0.371, 4.053, 10.711], [-4.176, 10.194, 10.746], [-1.932, 2.662, 11.548], [-6.403, 5.849, 11.633], [-4.33, 4.305, 11.714], [-5.802, 8.781, 12.027], [1.651, 5.72, 12.136], [-2.749, 8.526, 12.045], [-1.322, 5.984, 12.066], [-4.178, 6.588, 13.002], [-0.078, 7.908, 13.061], [-4.218, 10.956, 13.16], [0.012, 3.653, 13.162], [-2.562, 4.446, 13.949], [-6.788, 7.418, 13.98], [-1.664, 10.096, 13.989], [2.557, 7.111, 14.031], [-4.207, 8.722, 14.721], [2.039, 4.31, 14.834], [-2.121, 7.253, 14.744], [-0.011, 5.782, 14.765], [-3.677, 11.672, 15.612], [0.456, 8.685, 15.531], [-4.67, 5.832, 15.511], [-0.555, 2.861, 15.602], [-6.267, 8.008, 16.477], [-2.121, 5.038, 16.457], [-2.117, 9.474, 16.465], [2.042, 6.522, 16.519], [-4.667, 10.283, 17.43], [-0.533, 7.306, 17.377], [-3.72, 7.226, 17.363], [0.441, 4.274, 17.423], [-4.198, 4.306, 18.132], [-0.034, 1.38, 18.254], [-6.247, 5.818, 18.195], [-2.136, 2.814, 18.192], [-5.783, 8.711, 18.996], [-1.657, 5.746, 18.977], [-2.599, 8.785, 18.976], [1.546, 5.844, 19.039], [-4.186, 10.968, 19.93], [-0.044, 8.003, 19.911], [-4.2, 6.527, 19.888], [-0.033, 3.58, 19.914], [-6.726, 7.299, 20.83], [-2.609, 4.346, 20.79], [-1.637, 10.185, 20.794], [2.53, 7.206, 20.882], [-2.144, 7.256, 21.595], [2.056, 4.325, 21.655], [-4.185, 8.748, 21.626], [-0.047, 5.792, 21.657]]}}], "notes_on_the_results": {"notes": ["in cell 1 the two interfaces together are rich in the semiconductor's anions, as the search could choose among a face's endings and add atoms; a real contact with fewer to draw on could have another barrier", "in its cell the two crystals have mixed, so the interface isn't abrupt: the barrier there is that of the mixed layer found, and not of the contact's own crystal and face, and the interface energy includes the heat of that reaction, as far as this thin cell and short search let it go", "the search could add or remove atoms at the chemical potentials given, as if from a reservoir, and the interface energy includes what that gained; had the two crystals been their only source, with pure elements left over or the alloy's proportions shifted, the same cells would give 0.29 J/m², or less if those elements reacted in turn"]}, "run_times": ["structure search with the learned potential PET-MAD, 2 runs (135 to 175 atoms): 855 to 1,099 s each on 16 vCPUs (AMD EPYC).", "r²SCAN relaxation in our DFT code (135 atoms): 305 s on 16 vCPUs (Intel Xeon).", "r²SCAN single point in our DFT code (135 atoms): 3,070 s on 16 vCPUs (Intel Xeon)."]}